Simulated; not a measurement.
{"formula": "CaAl2O4", "space_group": "P2_1/m", "property": "lattice thermal conductivity", "of": {"temperature_K": 300}, "method": {"name": "the phonons' Boltzmann equation with three-phonon, four-phonon and isotope scattering, and wave-like tunnelling between branches, on forces from r²SCAN", "program": "The DFT code, phono3py 4.13 and FourPhonon 1.3, with our own scripts for the force constants", "known_error": "In our test of r²SCAN near 300 K on 44 crystals that are bonded in three dimensions, it lay typically 13% above single crystals' measured values and 50% above polycrystals', and one in ten was off by a factor of 2."}, "notes": ["The crystal is taken as perfectly ordered, and any mixing of its elements on one kind of site, as in a solid solution, would usually lower the conductivity, and greatly if their masses differ widely.", "The conductivity is a mean over directions, for the perfect lattice as it is at 0 K, whether or not that survives to this temperature.", "The force constants were fitted to the forces in 100 randomly displaced supercells, with Born charges found by perturbation theory with r²SCAN.", "The strongest bonds set the cubic forces' share, which says little of a loosely held atom.", "The carriers' medians are weighted by the heat that each mode carries, and that of the free path needn't be the product of the other two. These medians follow whichever modes still carry the heat, so more scattering can raise them.", "Branches are counted from the lowest at each wavevector.", "The phonons' mesh has 539 wavevectors, and a listed mode's share of the heat is that of all its equivalent wavevectors together. The modes nearest Γ also stand for the longer waves that the mesh misses, so their shares, and those of the lowest frequencies, depend on the mesh.", "Tunnelling between branches is in the conductivity, and is left out of the shares of the heat and of the medians. Tunnelling isn't calculated again for any figure in grains, with one isotope or without four-phonon scattering.", "The grains' walls are taken to scatter every phonon.", "Wavevectors q are in the reciprocal axes of the conventional cell.", "The remaining notes are on the crystal's structure and ground state.", "The gap in r²SCAN is typically 20 to 30% too narrow, by our tests."], "structure": {"cell": {"a": 5.559, "b": 3.761, "c": 7.052, "beta": 101.4}, "sites": [["Ca", "2e", 0.2313, 0.25, 0.4282], ["Al", "2e", 0.3464, 0.25, 0.8712], ["Al", "2e", 0.8442, 0.25, 0.8877], ["O", "2e", 0.0424, 0.25, 0.6969], ["O", "2e", 0.1433, 0.25, 0.0746], ["O", "2e", 0.5568, 0.25, 0.6934], ["O", "2e", 0.6421, 0.25, 0.0715]], "relaxed_in": "r²SCAN", "starting_structure": "a calculated one from the Materials Project"}, "values": {"conductivity_W_per_m_K": 17, "conductivity_by_axis_W_per_m_K": {"a": 22, "b": 16, "c": 12}, "principal_conductivities_W_per_m_K": [12, 16, 22], "isotopically_pure_conductivity_W_per_m_K": 17, "conductivity_in_100_nm_grains_W_per_m_K": 11, "lattice_thermal_diffusivity_mm2_per_s": 6.0, "isochoric_heat_capacity_MJ_per_m3_K": 2.76, "heat_carriers": {"median_free_path_nm": 41, "median_speed_km_per_s": 4.9, "median_lifetime_ps": 7.7, "percent_of_heat_capacity_that_carries_half_the_heat": 1.1}, "frequency_below_which_heat_is_carried_cm-1": {"50%": 115, "90%": 342}, "percent_of_heat_by_frequency_cm-1": {"0 to 50": 9, "50 to 100": 32, "100 to 150": 22, "150 to 200": 10, "200 to 250": 6, "250 to 300": 6, "300 to 350": 5, "350 to 400": 2, "400 to 450": 1, "450 to 500": 2, "over 500": 4}, "percent_of_heat_by_branch": {"1": 21, "2": 28, "3": 21, "4": 4, "5": 3, "6": 2, "7 to 42": 21}, "modes_that_carry_the_most_heat": [{"branch": 2, "at": "q = (0, 0, 1/7)", "equivalent_wavevectors": 2, "frequency_cm-1": 32, "speed_km_per_s": 4.5, "lifetime_ps": 190, "percent_of_heat": 3.7}, {"branch": 3, "at": "q = (0, 0, 1/7)", "equivalent_wavevectors": 2, "frequency_cm-1": 64, "speed_km_per_s": 9.2, "lifetime_ps": 34, "percent_of_heat": 2.8}, {"branch": 1, "at": "q = (0, 1/11, 0)", "equivalent_wavevectors": 2, "frequency_cm-1": 40, "speed_km_per_s": 5.1, "lifetime_ps": 84, "percent_of_heat": 2.7}, {"branch": 3, "at": "q = (1/7, 0, 0)", "equivalent_wavevectors": 2, "frequency_cm-1": 91, "speed_km_per_s": 10.0, "lifetime_ps": 18, "percent_of_heat": 2.4}, {"branch": 3, "at": "q = (0, 1/11, 1/7)", "equivalent_wavevectors": 4, "frequency_cm-1": 93, "speed_km_per_s": 8.4, "lifetime_ps": 16, "percent_of_heat": 2.3}, {"branch": 2, "at": "q = (1/7, 0, 0)", "equivalent_wavevectors": 2, "frequency_cm-1": 53, "speed_km_per_s": 5.9, "lifetime_ps": 43, "percent_of_heat": 2.0}, {"branch": 3, "at": "q = (1/7, 1/11, 0)", "equivalent_wavevectors": 4, "frequency_cm-1": 115, "speed_km_per_s": 9.0, "lifetime_ps": 11, "percent_of_heat": 1.9}, {"branch": 2, "at": "q = (0, 1/11, 0)", "equivalent_wavevectors": 2, "frequency_cm-1": 48, "speed_km_per_s": 5.8, "lifetime_ps": 41, "percent_of_heat": 1.7}], "heat_capacity_weighted_anharmonic_linewidth_percent_of_frequency": 1.1, "cubic_forces_at_classical_thermal_displacements_percent_of_harmonic": 11, "four_phonon_percent_of_heat_carrying_phonons_scattering": 4, "tunnelling_percent_of_conductivity": 3}, "ground_state": {"method": "r²SCAN", "program": "dft", "energy_above_hull_meV_per_atom": 0, "magnetic_order": "none"}, "notes_on_the_results": {"notes": ["The direction of the lowest principal value lies 1° from the normal to a and b.", "The conductivity would be 4% higher without four-phonon scattering, and unchanged in the relaxation-time approximation.", "Our own correction for the longest sound waves, which phono3py's mesh samples poorly, gives 14% of the conductivity.", "A separate calculation of its harmonic spectrum, by frozen waves, found no imaginary mode at its own wavevectors."]}, "run_times": {"this_property": ["Drawing of randomly displaced supercells: 2 s on 4 vCPUs (Intel Xeon).", "r²SCAN single point, 46 runs: from 6 s (42 atoms, 18 k-points) to 27 s (70 atoms, 12 k-points) on 16 vCPUs, summing to 8.7 min.", "r²SCAN single point, 58 runs: from 10 s (42 atoms, 2×2×2 k-mesh) to 47 s (56 atoms, 2×2×2 k-mesh) on 4 vCPUs, summing to 24 min.", "r²SCAN DFPT permittivity and Born charges with their ground state (14 atoms, 60 k-points): 47 s on 16 vCPUs (AMD EPYC).", "phono3py and FourPhonon, phonon Boltzmann transport with three-phonon scattering and randomly sampled four-phonon processes, after a fit of force constants to given forces (14 atoms, 539 three-phonon q-points): 4.8 min on 16 vCPUs (AMD EPYC).", "Together these used 5.4 vCPU-hours."]}}